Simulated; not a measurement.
{"formula": "YFe4Ge2", "space_group": "P4_2/mnm", "property": "orbital make-up of the electronic states", "method": {"name": "r²SCAN, with Löwdin's projections of the states", "program": "our DFT code", "known_error": "In our tests on 61 crystals, our DFT code and VASP agreed within 0.05 eV on a centre and 1 point on a share nine times in ten, but another choice of orbitals often changes a share by 10 to 60% of itself, and typically moves a centre by 0.1 eV, or by 0.3 for an early metal's d and 0.7 for a metal's p."}, "notes": ["Our DFT code projects the states on free atoms' orbitals, made orthogonal by Löwdin's method, and our own script averages over energy, so counts and shares are approximate.", "A shell's centre is the mean energy of the middle 80% of its filled states, over all its element's atoms, and its marks are the means around their 10% and 90% points. Its count includes its share of the bonds, so a formally empty shell has one too.", "Energies are from the Fermi level, and states are counted down to −12 eV, or −17 for Y 4d, Ge 4s and Ge 4p. A shell may have gaps between its marks, so its centre is a mean and needn't be a level. Weight in a distant band can pull a mark far out, and the centre too.", "Densities of states are of both spins, and are converged to about 5%, except beside narrow peaks and in dips. Those at the Fermi level are averaged over about 0.1 eV, so beside a steep edge they take in its tail.", "The rest of the states lies in shells that aren't named, such as most elements' outer s, or in no orbital, as between the atoms. Most metals' empty p shells aren't projected on, so their neighbours' counts and shares take in part of that weight.", "The d shell of Y is wide enough to take in part of the neighbours' states, so its weight in the filled states and at the Fermi level can be too high.", "The remaining notes are on the crystal's structure and ground state.", "r²SCAN puts the magnetic metals Cr, Fe and Co too low in energy beside many of their compounds, so one that has been made can seem unstable, most of all where that element is among its competing phases.", "r²SCAN can give a metal moments that are too large, or that the real one lacks, and can choose the wrong order."], "caution": "The crystal's structure or ground state is in some doubt; see the notes after the results.", "structure": {"cell": {"a": 7.727, "c": 3.562}, "sites": [["Y", "2a", 0, 0, 0], ["Fe", "8i", 0.1515, 0.5774, 0], ["Ge", "4f", 0.2825, 0.2825, 0]], "relaxed_in": "r²SCAN", "starting_structure": "a calculated one from the Materials Cloud three-dimensional crystals database, as copied in the data set Massive Atomic Diversity"}, "values": {"filled_shells": {"Y 4d": {"electrons_per_atom": 2.3, "centre_eV": -2.39, "lower_mark_eV": -7.7, "upper_mark_eV": -0.5}, "Fe 3d": {"electrons_per_atom": 6.7, "centre_eV": -2.7, "lower_mark_eV": -4.6, "upper_mark_eV": -0.8}, "Ge 4s": {"electrons_per_atom": 1.4, "centre_eV": -9.43, "lower_mark_eV": -10.6, "upper_mark_eV": -4.9}, "Ge 4p": {"electrons_per_atom": 3.3, "centre_eV": -3.5, "lower_mark_eV": -5.7, "upper_mark_eV": -1.0}}, "states_at_the_fermi_level_per_eV_per_atom": 0.5, "mean_states_per_eV_per_atom_in_ranges_from_the_fermi_level": {"−1.5 to 0 eV": 0.85, "−0.3 to 0 eV": 0.59, "0 to 0.3 eV": 0.44, "0 to 1.5 eV": 0.7}, "shares_at_the_fermi_level_percent": {"Fe 3d": 63, "Ge 4p": 19, "Y 4d": 11, "Ge 4s": 1, "the rest": 7}, "states_at_the_fermi_level_per_eV_per_atom_of_its_element": {"Y 4d": 0.37, "Fe 3d": 0.56, "Ge 4s": 0.021, "Ge 4p": 0.33}}, "ground_state": {"method": "r²SCAN", "program": "our DFT code", "energy_above_hull_meV_per_atom": 69, "magnetic_order": "ferromagnetic"}, "notes_on_the_results": {"notes": ["Within 1.5 eV of the Fermi level the density of states, per eV and atom and averaged over about 0.1 eV, is highest (1.12) at −1.25 eV. Within 1.5 eV of the Fermi level it is lowest (0.43) at +0.20 eV.", "The remaining notes are on the crystal's structure and ground state.", "Another structure of this formula, one from the Materials Project in space group Pnnm, lies 26 meV per atom below the crystal."]}, "run_times": {"this_property": ["Our DFT code, r²SCAN single point with density of states (14 atoms, 250 k-points, 1,458-point k-mesh for the density of states, spin-polarised): 65 s on 16 vCPUs (AMD EPYC)."]}}